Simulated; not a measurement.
{"property": "hyperfine couplings of a paramagnetic defect, as ESR and ENDOR would see them", "host": "Hf₀.₅Zr₀.₅O₂ in hafnia's polar orthorhombic form, with Hf and Zr in alternate (001) planes", "formula": "HfZrO4", "defect": "Fe on a site of Hf", "symbol": "Fe_Hf", "charge": 1, "spin_S": "5/2", "method": "Every coupling is calculated by DFT, and not measured, in the plane-wave PAW program VASP 6.6.1 (a patched build), with the tensors as in Szász, Hornos, Marsman and Gali (Phys. Rev. B 88, 075202). Each is under its method's name: the screened hybrid HSE06; DD-PBE0, an unscreened hybrid with a share of 1/ε∞ = 0.205 of exact exchange (with ε∞ from r²SCAN in our DFT code); the meta-GGA r²SCAN; or the GGA PBEsol. With less exact exchange a trapped carrier tends to spread further. The cell has 144 sites, on r²SCAN's lattice from our DFT code, with the Γ point alone, a cutoff of 400 eV and the PAW files Fe_pv, Hf_sv, O and Zr_sv_GW. The starting structure and the spin came from an earlier search over sites, shapes and spins, in r²SCAN and HSE06 in our DFT code. HSE06 relaxed it at that spin, aiming at forces under 0.05 eV/Å. Each method was then made self-consistent at that one structure and spin, from HSE06's orbitals. The contact term includes VASP's perturbative term for the core's polarisation at Fe and O, which VASP finds with a GGA's potential in every method. It leaves out the frozen core's polarisation at Hf and Zr. No quadrupole coupling is given for Hf, as the field gradient there depends too much on the PAW file or on spin–orbit coupling. No zero-field splitting is given, since this method can't give one for spins on heavier atoms or on separate anions. The calculation is scalar-relativistic, with no spin–orbit coupling, and so has no g shift and no orbital term. It has no vibrations either. Nuclear spins, moments and abundances are from EasySpin's table, after Stone (IAEA INDC(NDS)-0658 and 0650).", "lab_check": "For transition-metal guests' own nuclei, the method missed its check against 28 measured couplings: HSE06's median error in a coupling's size was 39%, with 8 within 30%. DD-PBE0's was 39%, r²SCAN's 51% and PBEsol's 48%. Even the 16 d³ and d⁵ ions of V to Fe, which have little orbital moment, were all too small in size in HSE06, by 30 to 57%. The 5 d⁷ and d⁸ ions of Co, Ni and Cu, whose orbital term is left out, were all too large, by 15 to 216%. For nuclei other than transition-metal guests' own, the method passed its check against 73 measured couplings of 45 centres: HSE06's median error in a coupling's size was 7%, with 65 within 30%. DD-PBE0's was 7%, r²SCAN's 10% and PBEsol's 19%. HSE06's median error in 16 measured quadrupole couplings' sizes was 8%, and 58 of 71 centres had the point group of their source's model. Signs weren't checked, and many of the measured values were read from abstracts or from others' tables. Another 8 measured centres have no finished calculation.", "known_error": "In tests in HSE06 on a few centres, the largest coupling of the atom with the most spin changed by up to 7% in a cell twice as large (5 centres, in SiC, AlN, Si₃N₄ and HfO₂), by up to 3% with a higher cutoff and finer grids (9 centres), and by under 1% when relaxed further (10). In the first two of those tests, weaker couplings changed by up to 11% and 6%. All of those were at the Γ point. For five more centres in smaller cells of InGaZnO₄, In₂O₃ and ZnO, three of them at a mean-value point, the higher cutoff and finer grids changed none by over 4%. In narrower gaps the spin reaches further, and the errors are larger: for Se⁺ in Si, in PBEsol, 512 sites on a mesh changed the nearest Si's coupling by about 20%, and a weaker one by over a factor of two. Each PAW file was tested on a few small radicals or free ions, against all-electron X2C in PySCF in the same functional, with the coupling's operator by our own code. Each isotope below has VASP's error in a for the worst test with s-like spin, and for the worst with pure p or d spin, whose a comes from polarisation alone, where there was such a test. Those errors are percentages of the all-electron HSE06 value, and a positive one lies on the side away from zero. With p or d spin, much of r²SCAN's and PBEsol's difference from HSE06 in a is this error in the core's treatment, so b and the atoms' spins compare the functionals more fairly. The field gradients weren't tested in that way. Quadrupole couplings of B, Zn, Ga, Ge and In may be somewhat off. Searching 47 defects again, with three times the random moves, found a state that was over 0.1 eV lower at 5 of their 154 stable charges (3%), all in oxides.", "definitions": "Couplings are for H = S·A·I, with the state's whole spin S, and include the sign of the isotope's magnetic moment. The isotropic part a is the contact term. The axial part b is half of the dipolar principal value of largest size, so an axial tensor has a + 2b along its axis and a − b across it. At g = 2, 28.0 MHz splits a line by 1 mT. Vzz is the electric field gradient's principal value of largest size, and η is |Vxx − Vyy|/|Vzz|. In the methods other than HSE06, b and Vzz are from the principal values whose axes lie nearest to HSE06's. An atom's spin is the net spin, in electrons, of all the space that is nearer to it than to any other atom, so a vacancy's is shared among its neighbours. The parts by angular momentum are those within its PAW sphere, which misses much of a diffuse orbital and can take in some of a neighbour's. Places are in Å from the defect's middle. They and the axes are in the Cartesian frame of the primitive cell below. A small v is a vacancy.", "notes": ["The search met a lower state, at this charge or another, in which the host had rearranged further or another defect had formed. That state wasn't taken as a start.", "Another state, with S = 3/2, was relaxed too, and in HSE06 lies 0.12 eV above this one.", "In PBEsol a level is partly filled, or a filled one lies above an empty one, so there the state isn't a gapped ground state at this spin.", "Spin lies in the d shell of Fe. Except in high-spin d⁵ and octahedral d³, the missing orbital term can change its couplings by up to a factor of three, or even their sign.", "A small a of Zr is rough, and wasn't used in finding the point group. The couplings were calculated with VASP's fine grid doubled. "], "structure_in_HSE06": {"in_words": "One Fe lies 0.37 Å from a 7-fold site of Hf, with 6 O at 1.86 to 2.16 Å.", "atoms_as_element_x_y_z_spin": ["Fe 0.00 0.00 0.00 3.69", "O 0.23 1.00 1.54 0.04", "O 1.34 1.03 -0.82 0.05", "O -1.44 -0.95 0.87 0.01", "O 0.64 -1.23 -1.35 0.01", "O 1.09 -1.34 1.14 0.13", "O -1.18 1.56 -0.92 0.93", "O -2.05 -1.11 -1.63 0.02"]}, "spin_on_all_atoms_by_element": {"HSE06": {"Fe": 3.69, "Hf": 0.0, "O": 1.3, "Zr": 0.01}, "DD-PBE0": {"Fe": 3.61, "Hf": 0.0, "O": 1.39, "Zr": 0.01}, "r²SCAN": {"Fe": 3.48, "Hf": 0.0, "O": 1.5, "Zr": 0.01}, "PBEsol": {"Fe": 3.25, "Hf": 0.01, "O": 1.73, "Zr": 0.02}}, "isotopes": {"⁵⁷Fe": {"I": "1/2", "γ/2π_MHz/T": 1.379, "natural_abundance_percent": 2.119, "tests_on_radicals": {"with pure d spin": {"all_electron_a_in_HSE06_MHz": -40.0, "VASP's_error_percent": {"HSE06": -3, "r²SCAN": 23, "PBEsol": 2}}}}, "¹⁷O": {"I": "5/2", "γ/2π_MHz/T": -5.774, "Q_barn": -0.0256, "natural_abundance_percent": 0.038, "tests_on_radicals": {"with s-like spin": {"all_electron_a_in_HSE06_MHz": -275, "VASP's_error_percent": {"HSE06": 3, "r²SCAN": 15, "PBEsol": 6}}, "with pure p spin": {"all_electron_a_in_HSE06_MHz": -58.8, "VASP's_error_percent": {"HSE06": 5, "r²SCAN": 69, "PBEsol": 19}}, "VASP's_error_in_b_in_HSE06_percent": 2}}, "¹⁷⁷Hf": {"I": "7/2", "γ/2π_MHz/T": 1.728, "Q_barn": 3.37, "natural_abundance_percent": 18.6, "tests_on_radicals": {"with pure d spin": "none", "with s-like spin": {"all_electron_a_in_HSE06_MHz": 511, "VASP's_error_percent": {"HSE06": 10, "r²SCAN": 10, "PBEsol": 12}}, "VASP's_error_in_b_in_HSE06_percent": -7}}, "⁹¹Zr": {"I": "5/2", "γ/2π_MHz/T": -3.975, "Q_barn": -0.176, "natural_abundance_percent": 11.22, "tests_on_radicals": {"with pure d spin": {"all_electron_a_in_HSE06_MHz": 241, "VASP's_error_percent": {"HSE06": 16, "r²SCAN": 58}}, "with s-like spin": {"all_electron_a_in_HSE06_MHz": -255, "VASP's_error_percent": {"HSE06": -12, "r²SCAN": -9, "PBEsol": -10}}, "VASP's_error_in_b_in_HSE06_percent": 0}}}, "about_the_shells": "No symmetry was imposed on the runs. The approximate point group has those of the crystal's operations that keep the nearby atoms within 0.07 Å (0.2 Å in a flexible network, if its bonds match), and the main spins and their couplings within 15%, in HSE06 or on a mesh if one was run. Spins and tensors are averaged over it, since the supercell and its k-point often have less symmetry than the defect. Where they split like nuclei by more than that, the group found is too low. A shell is the nuclei of one element that lie about as far from the defect's middle and whose principal values match within about 5% of the largest, by symmetry or by chance. Its values are their mean, and its place, neighbours and axis are those of one of them. Only the defect's own atoms, those with the most spin and the most strongly coupled are given, and none that lies nearly as close to the defect's image in the next cell. The values are for one frozen structure, whose spin can be gathered on fewer atoms than ESR finds. A real centre that hops or tunnels between like distortions shows their average, and one on another of the host's sites may differ.", "approximate_point_group": "C1", "shells": [{"nucleus": "⁵⁷Fe", "count": 1, "role": "the defect's own and the one with the most spin in HSE06", "place_Å": "0.00 0.00 0.00", "neighbours": "6 O at 1.86 to 2.16 Å", "spin_on_each_atom": {"HSE06": 3.689, "DD-PBE0": 3.606, "r²SCAN": 3.485, "PBEsol": 3.245}, "spin_in_its_sphere_in_HSE06": {"s": 0.021, "p": 0.027, "d": 3.606}, "isotropic_a_MHz": {"HSE06": -11.9, "DD-PBE0": -11.8, "r²SCAN": -9.77, "PBEsol": -10.4}, "core's_part_of_a_in_HSE06_MHz": -25.4, "axial_b_MHz": {"HSE06": 2.4, "DD-PBE0": 2.54, "r²SCAN": 2.59, "PBEsol": 2.93}, "principal_values_in_HSE06_MHz": [-14.7, -13.9, -7.1], "axis_of_b_in_HSE06": "0.68 -0.54 0.50"}, {"nucleus": "¹⁷O", "count": 1, "place_Å": "-1.18 1.56 -0.92", "from_the_nearest_atom_with_the_most_spin_Å": 2.16, "neighbours": "1 Fe at 2.16 Å, 1 Hf at 2.29 Å and 1 Zr at 2.33 Å", "spin_on_each_atom": {"HSE06": 0.934, "DD-PBE0": 0.917, "r²SCAN": 0.879, "PBEsol": 0.761}, "spin_in_its_sphere_in_HSE06": {"s": 0.018, "p": 0.749}, "isotropic_a_MHz": {"HSE06": -19.1, "DD-PBE0": -18.3, "r²SCAN": -30.0, "PBEsol": -15.0}, "core's_part_of_a_in_HSE06_MHz": 23.9, "axial_b_MHz": {"HSE06": -23.9, "DD-PBE0": -23.4, "r²SCAN": -22.0, "PBEsol": -17.3}, "principal_values_in_HSE06_MHz": [-66.9, 8.73, 0.91], "axis_of_b_in_HSE06": "0.77 0.55 0.33", "quadrupole_coupling_eQVzz/h_MHz": {"HSE06": -13.8, "DD-PBE0": -13.5, "r²SCAN": -12.4, "PBEsol": -9.17}, "η_in_HSE06": 0.17}, {"nucleus": "¹⁷O", "count": 1, "place_Å": "1.09 -1.34 1.14", "from_the_nearest_atom_with_the_most_spin_Å": 2.07, "neighbours": "1 Fe at 2.07 Å, 1 Hf at 2.09 Å and 2 Zr at 2.11 to 2.25 Å", "spin_on_each_atom": {"HSE06": 0.128, "DD-PBE0": 0.132, "r²SCAN": 0.135, "PBEsol": 0.137}, "spin_in_its_sphere_in_HSE06": {"s": 0.008, "p": 0.109}, "isotropic_a_MHz": {"HSE06": -11.8, "DD-PBE0": -11.6, "r²SCAN": -13.2, "PBEsol": -11.1}, "core's_part_of_a_in_HSE06_MHz": 3.61, "axial_b_MHz": {"HSE06": -4.4, "DD-PBE0": -4.45, "r²SCAN": -4.45, "PBEsol": -4.07}, "principal_values_in_HSE06_MHz": [-20.6, -7.9, -6.96], "axis_of_b_in_HSE06": "-0.52 0.64 -0.56", "quadrupole_coupling_eQVzz/h_MHz": {"HSE06": -1.32, "DD-PBE0": -1.34, "r²SCAN": -1.34, "PBEsol": -1.27}, "η_in_HSE06": 0.51}, {"nucleus": "¹⁷O", "count": 1, "place_Å": "1.34 1.03 -0.82", "from_the_nearest_atom_with_the_most_spin_Å": 1.88, "neighbours": "1 Fe at 1.88 Å, 1 Hf at 2.11 Å and 1 Zr at 2.23 Å", "spin_on_each_atom": {"HSE06": 0.053, "DD-PBE0": 0.077, "r²SCAN": 0.116, "PBEsol": 0.17}, "spin_in_its_sphere_in_HSE06": {"s": 0.003, "p": 0.039}, "isotropic_a_MHz": {"HSE06": -4.96, "DD-PBE0": -4.85, "r²SCAN": -6.54, "PBEsol": -3.8}, "core's_part_of_a_in_HSE06_MHz": 1.45, "axial_b_MHz": {"HSE06": -4.22, "DD-PBE0": -4.43, "r²SCAN": -4.78, "PBEsol": -5.49}, "principal_values_in_HSE06_MHz": [-13.4, -3.73, 2.27], "axis_of_b_in_HSE06": "0.81 -0.50 0.32", "quadrupole_coupling_eQVzz/h_MHz": {"HSE06": -5.31, "DD-PBE0": -5.01, "r²SCAN": -4.41, "PBEsol": -3.69}, "η_in_HSE06": 0.13}, {"nucleus": "¹⁷O", "count": 1, "place_Å": "0.23 1.00 1.54", "from_the_nearest_atom_with_the_most_spin_Å": 1.86, "neighbours": "1 Fe at 1.86 Å and 2 Zr at 2.10 to 2.25 Å", "spin_on_each_atom": {"HSE06": 0.04, "DD-PBE0": 0.059, "r²SCAN": 0.086, "PBEsol": 0.134}, "spin_in_its_sphere_in_HSE06": {"s": 0.003, "p": 0.024}, "isotropic_a_MHz": {"HSE06": -6.29, "DD-PBE0": -6.18, "r²SCAN": -7.33, "PBEsol": -5.57}, "core's_part_of_a_in_HSE06_MHz": 0.95, "axial_b_MHz": {"HSE06": 2.93, "DD-PBE0": 2.74, "r²SCAN": 2.48, "PBEsol": 2.33}, "principal_values_in_HSE06_MHz": [-9.46, -8.97, -0.43], "axis_of_b_in_HSE06": "0.53 0.33 0.78", "quadrupole_coupling_eQVzz/h_MHz": {"HSE06": -5.71, "DD-PBE0": -5.48, "r²SCAN": -5.0, "PBEsol": -4.26}, "η_in_HSE06": 0.54}, {"nucleus": "¹⁷O", "count": 1, "place_Å": "-3.73 1.08 -0.95", "from_the_nearest_atom_with_the_most_spin_Å": 4.0, "neighbours": "2 Hf at 2.02 to 2.21 Å and 1 Zr at 2.16 Å", "spin_on_each_atom": {"HSE06": 0.071, "DD-PBE0": 0.079, "r²SCAN": 0.095, "PBEsol": 0.128}, "spin_in_its_sphere_in_HSE06": {"s": 0.002, "p": 0.065}, "isotropic_a_MHz": {"HSE06": -2.87, "DD-PBE0": -2.75, "r²SCAN": -3.79, "PBEsol": -2.12}, "core's_part_of_a_in_HSE06_MHz": 2.12, "axial_b_MHz": {"HSE06": -2.63, "DD-PBE0": -2.87, "r²SCAN": -3.33, "PBEsol": -4.12}, "principal_values_in_HSE06_MHz": [-8.13, -0.28, -0.19], "axis_of_b_in_HSE06": "1.00 -0.08 0.03", "quadrupole_coupling_eQVzz/h_MHz": {"HSE06": 1.88, "DD-PBE0": 1.86, "r²SCAN": 1.81, "PBEsol": 1.84}, "η_in_HSE06": 0.65}, {"nucleus": "¹⁷⁷Hf", "count": 1, "place_Å": "-2.97 2.77 -0.17", "from_the_nearest_atom_with_the_most_spin_Å": 4.07, "neighbours": "7 O at 2.02 to 2.29 Å", "spin_on_each_atom": {"HSE06": -0.011, "DD-PBE0": -0.01, "r²SCAN": -0.011, "PBEsol": -0.007}, "spin_in_its_sphere_in_HSE06": {"p": -0.001, "d": -0.01}, "isotropic_a_MHz": {"HSE06": -2.75, "DD-PBE0": -2.65, "r²SCAN": -2.75, "PBEsol": -2.12}, "axial_b_MHz": {"HSE06": 0.06, "DD-PBE0": 0.06, "r²SCAN": 0.05, "PBEsol": -0.02}, "principal_values_in_HSE06_MHz": [-2.83, -2.8, -2.63], "axis_of_b_in_HSE06": "-0.14 -0.50 0.86"}, {"nucleus": "⁹¹Zr", "count": 1, "place_Å": "-0.57 -2.30 2.30", "from_the_nearest_atom_with_the_most_spin_Å": 3.31, "neighbours": "7 O at 2.03 to 2.25 Å", "spin_on_each_atom": {"HSE06": 0.003, "DD-PBE0": 0.003, "r²SCAN": 0.004, "PBEsol": 0.005}, "spin_in_its_sphere_in_HSE06": {"s": 0.002, "p": 0.001, "d": 0.001}, "isotropic_a_MHz": {"HSE06": -2.08, "DD-PBE0": -2.16, "r²SCAN": -2.1, "PBEsol": -2.69}, "axial_b_MHz": {"HSE06": -0.34, "DD-PBE0": -0.36, "r²SCAN": -0.38, "PBEsol": -0.45}, "principal_values_in_HSE06_MHz": [-2.77, -1.75, -1.72], "axis_of_b_in_HSE06": "-0.09 -0.65 0.75", "quadrupole_coupling_eQVzz/h_MHz": {"HSE06": 20.2, "DD-PBE0": 20.2, "r²SCAN": 20.0, "PBEsol": 20.0}, "η_in_HSE06": 0.58}], "agreement_between_methods": {"about": "Each is against HSE06. The overlap is 1 − Σ|s − s′|/Σ(|s| + |s′|) over all atoms, and is 1 where their spins are the same. The counts and the mean are over the shells above that have a principal value of 5 MHz or more in HSE06, and the mean is of the changes' sizes, in the principal value whose axis lies nearest to that of HSE06's largest. DD-PBE0 has nearly HSE06's share of exact exchange in this host, so their agreement is little test.", "DD-PBE0": {"overlap_of_the_atoms'_spins": 0.98, "shells_with_the_same_sign_of_a": "6 of 6", "same_strongest_shell": true, "mean_change_in_the_largest_principal_value_percent": 2}, "r²SCAN": {"overlap_of_the_atoms'_spins": 0.95, "shells_with_the_same_sign_of_a": "6 of 6", "same_strongest_shell": true, "mean_change_in_the_largest_principal_value_percent": 14}, "PBEsol": {"overlap_of_the_atoms'_spins": 0.88, "shells_with_the_same_sign_of_a": "6 of 6", "same_strongest_shell": true, "mean_change_in_the_largest_principal_value_percent": 14}}, "host_crystal": {"space_group": "Pc", "primitive_cell_Å": ["0.0000 5.0511 0.0000", "-0.0077 0.0000 5.0781", "5.2654 0.0000 -0.0080"], "supercell_matrix": [[-2, 1, -1], [1, -2, -1], [-1, -2, 1]], "nearest_image_Å": 12.5}, "run_times": ["a rough start in PBEsol or PBEsol+U, an HSE06 relaxation, and the couplings in HSE06 and then in the three other methods, in VASP (144 atoms): 23,776 s on 16 vCPUs (Intel Xeon).", "a rough start in PBEsol or PBEsol+U and an HSE06 relaxation of the other state, in VASP (144 atoms): 23,788 s on 16 vCPUs (Intel Xeon)."]}